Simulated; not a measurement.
{"formula": "MnTe2", "space_group": "R-3m", "property": "electric field gradients and quadrupole couplings", "method": {"name": "r²SCAN+rVV10", "program": "dft", "known_error": "In our tests on 74 crystals, none a known magnet or with a U, 83 quadrupole couplings lay typically 10% from the measured ones, but small ones can be far off, and in four salts with nearly degenerate d orbitals Fe's Mössbauer splittings were mostly 1.6 to 3 times too large."}, "notes": ["The gradients are for atoms at rest. Vzz is the tensor's principal value of largest size. A coupling is the size of eQVzz/h, for the isotope's tabulated quadrupole moment Q (Stone, IAEA, INDC(NDS)-0833, 2021).", "Spin–orbit coupling is left out, which can move the gradients at and beside Te. In our tests it moved some heavy elements' by next to nothing, and Bi's in Bi₂Se₃ by over half.", "The gradients are those of the magnetic state, whose order, uneven filling of the orbitals or slight distortion can give a site a gradient or an asymmetry that the structure's symmetry forbids. Where it makes a site's atoms differ, the largest is given. An NQR line leaves out the hyperfine field of that order, which would split it.", "The remaining notes are on the crystal's structure and ground state.", "r²SCAN+rVV10 can give a metal moments that are too large, or that the real one lacks, and can choose the wrong order.", "r²SCAN's large moments on Mn made several metals' volumes over 5% too large in our tests."], "caution": "Some of these results are doubtful; see the notes after them.", "structure": {"cell": {"a": 3.852, "c": 18.844}, "sites": [["Mn", "3a", 0, 0, 0], ["Te", "6c", 0, 0, 0.2516]], "relaxed_in": "r²SCAN+rVV10", "starting_structure": "a calculated one from the Open Quantum Materials Database"}, "values": {"sites": {"Mn": {"Vzz_1e21_V_per_m2": -0.27, "asymmetry": 0.01, "Vzz_axis": "along c", "isotope": "55Mn", "quadrupole_coupling_size_MHz": 2.18, "highest_NQR_line_MHz": 0.655}, "Te": {"Vzz_1e21_V_per_m2": -2.83, "asymmetry": 0.0}}}, "ground_state": {"method": "r²SCAN+rVV10", "program": "dft", "energy_above_hull_meV_per_atom": 12, "magnetic_order": "ferromagnetic"}, "notes_on_the_results": {"notes": ["By Löwdin's projections, Mn's d orbitals hold 5.51 electrons, and dxy + dx²−y² − (dxz + dyz)/2 − dz² is 0.00, with z along the axis of Vzz. These counts move charge from anions to cations, so they compare only between sites with like neighbours, and to about 0.03 electron. A positive imbalance makes Vzz more positive, but uneven p orbitals, which aren't counted, often outweigh it.", "At Te, a coarser mesh of k-points may change the gradient by up to a quarter, or by 0.04 × 10²¹ V/m² where it is small.", "The remaining notes are on the crystal's structure and ground state.", "The crystal's relaxation began in space group C2/m with 3 atoms in the primitive cell, and ended within 0.03 Å of the higher symmetry of space group R-3m.", "The crystal lies 12 meV per atom above another structure of this formula, one built by analogy with a form of VTe₂, in space group P-3m1.", "Another structure of this formula, a measured one (COD 1011352) in space group Pa-3, lies 7 meV per atom below the crystal."]}, "run_times": {"this_property": ["r²SCAN+rVV10 single point with electric field gradients, 2 runs (3 atoms, spin-polarised): 51 s (4,851 k-points) and 2.4 min (12,615 k-points) on 16 vCPUs (Intel Xeon).", "r²SCAN+rVV10 single point (3 atoms, 2,890 k-points, spin-polarised): 34 s on 16 vCPUs (Intel Xeon).", "Together these used 62 vCPU-minutes."]}}